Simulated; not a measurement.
{"formula": "C8H8INO", "space_group": "P2_1/c", "property": "Bader charges", "method": {"name": "r²SCAN+rVV10, with Bader's analysis of the density", "program": "our DFT code", "known_error": "In our tests on over 100 crystals, our DFT code's and VASP's mean charges of an element differed by 0.01 e in the median, and by about 0.3 e at most, in perchlorates, where our DFT code's match a calculation with all the electrons."}, "notes": ["Sites are numbered by element in the order of the structure's list, and are given only where an element's atoms differ by 0.05 e or more.", "A Bader charge is not an oxidation state: in a salt it's usually smaller, and in an alloy it also counts how the atoms share the space.", "Our own script averages the atoms' charges, and gives any maximum of the density on a bond between two like atoms of a non-metal or metalloid to those atoms.", "The values leave out spin–orbit coupling.", "The remaining notes are on the crystal's structure and ground state.", "In a crystal of molecules, the gap in r²SCAN+rVV10 was typically 35 to 45% narrower than by G₀W₀ in our tests."], "structure": {"cell": {"a": 9.236, "b": 10.335, "c": 9.293, "beta": 108.16}, "sites": [["C", "4e", 0.0477, 0.2102, 0.4906], ["C", "4e", 0.1363, 0.6088, 0.5456], ["C", "4e", 0.1627, 0.1359, 0.613], ["C", "4e", 0.1663, 0.5867, 0.7004], ["C", "4e", 0.2203, 0.5421, 0.4672], ["C", "4e", 0.2814, 0.5017, 0.7757], ["C", "4e", 0.3341, 0.0439, 0.042], ["C", "4e", 0.3656, 0.0621, 0.1972], ["H", "4e", -0.0033, 0.6828, 0.3455], ["H", "4e", 0.1014, 0.6359, 0.7622], ["H", "4e", 0.1296, 0.034, 0.6041], ["H", "4e", 0.174, 0.1712, 0.7265], ["H", "4e", 0.1963, 0.5595, 0.347], ["H", "4e", 0.2733, 0.1425, 0.594], ["H", "4e", 0.3052, 0.0131, 0.3961], ["H", "4e", 0.3986, 0.0945, 0.98], ["O", "4e", 0.0202, 0.1812, 0.356], ["N", "4e", 0.0229, 0.6926, 0.4599], ["I", "4e", 0.4547, 0.6847, 0.1861]], "relaxed_in": "r²SCAN+rVV10", "starting_structure": "a measured one from the Crystallography Open Database"}, "values": {"mean_charges_e": {"C": 0.19, "H": 0.12, "O": -1.27, "N": -1.36, "I": 0.1}, "charges_of_unlike_sites_e": {"C1": 1.51, "C2": 0.38, "C3": -0.05, "C4": 0.0, "C5": -0.03, "C6": 0.02, "C7": -0.01, "C8": -0.28, "H1": 0.51, "H2": 0.09, "H3": 0.06, "H4": 0.05, "H5": 0.08, "H6": 0.05, "H7": 0.07, "H8": 0.08}, "mean_basin_volumes_Å3": {"C": 10.1, "H": 6.1, "O": 17.6, "N": 13.5, "I": 48.5}}, "ground_state": {"method": "r²SCAN+rVV10", "program": "our DFT code", "energy_above_hull_meV_per_atom": 220, "magnetic_order": "none"}, "run_times": {"this_property": ["Our DFT code, r²SCAN+rVV10 single point with Bader charges (76 atoms, 48 k-points): 83 s on 16 vCPUs (Intel Xeon)."]}}